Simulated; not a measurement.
{"material": "amorphous SiO₂/largely crystalline HfO₂ with an oxide layer of 75% Al and 25% Y", "family": "dipole layers between amorphous silica and largely crystalline hafnia", "design": {"dopant": "Al", "codopant": "Y", "share": 25}, "added_cations_1e14_per_cm2": {"Al": 5.44, "Y": 1.81}, "method": "Learned potentials made this structure. NEP89 quenched the two films, and PET-MAD relaxed them, and then, with every mass set to 25 u, melted the middle of the stack at 5000 K, held it at 3200 K for 4.5 ps, cooled it to 1400 K in 9 ps and then to 100 K, and relaxed it. r²SCAN at 500 eV (PAW, Γ point, dipole correction) then relaxed it for up to 12 steps, towards 0.12 eV/Å. Atoms tagged 0 stayed where the potentials put them, and those tagged 2 moved as one body. The undoped stacks' and crystalline oxides' values were calculated beforehand in the DFT code, with the same PAW files. A threshold shift is the vacuum step of a blank, which is the same stack with a layer of HfO₂, less this stack's.", "check_against_measurements": "This method missed its check: for six elements, differences between mean shifts were 0.32 V off, where 0.25 was allowed and predicting no change gives 0.44. That supports a large change's direction, and not its size. The other quantities are unchecked. Measured with Al alone, in other stacks: +40 mV for each 10¹⁴/cm² (Suarez-Segovia et al., IEEE Electron Device Letters), and +0.12 V for 0.56 nm of its oxide (Zheng et al., IEEE Transactions on Electron Devices, 2022). Measured with Y alone, in other stacks: −0.14 V for 0.1 nm of its oxide, and −0.22 V for 0.7 nm (Zheng et al., IEEE Transactions on Electron Devices, 2022).", "limits": "There is no silicon channel, gate metal or fixed charge, and the layer was put at the interface by hand. The potentials have no explicit long-range electrostatics. PET-MAD's energies favour large dipoles more than r²SCAN's do, so it probably exaggerates differences between layers. The slab's free faces can set its gap. The melt's height is fixed by an assumed volume for each oxide, which the added thickness mostly repeats.", "note": "This is one small glass. Its step scatters from glass to glass by 0.6 to 1.2 V, depending on the layer, so only the mean of many is a prediction. A state's shares are as the DFT code divides it among the atoms, and another division would give other shares.", "zero_of_the_shifts": "The blank only adds HfO₂ to HfO₂, which should shift nothing, yet its vacuum step lies 0.26 ± 0.05 V from that of the stack with no layer, for an unknown cause. So the zero of these shifts is unsure by about that much, and those from the blank were mostly more negative than the measured ones. This layer's mean shift is negative from the blank and positive from the stack with no layer, so the calculation doesn't show which way it moves a threshold.", "threshold_shift_of_all_cells_V": {"mean": -0.074, "standard_error": 0.081, "cells": 128, "mean_from_the_stack_with_no_layer": 0.19}, "r2SCAN": {"vacuum_step_hafnia_less_silica_eV": -0.676, "slab_gap_eV": 4.189, "highest_filled_state_shares": {"O": 0.95, "Si": 0.0, "Hf": 0.04, "Al": 0.01, "Y": 0.0}, "lowest_empty_state_shares": {"O": 0.44, "Si": 0.0, "Hf": 0.55, "Al": 0.0, "Y": 0.0}, "threshold_shift_V": 0.222, "largest_force_left_eV_per_angstrom": 0.103, "dopants": {"Al": {"effective_coordination_number": 4.16, "oxygen_bond_angstrom": 1.781, "share_of_its_oxygens_on_Si": 0.45, "share_of_its_oxygens_on_Hf": 0.73}, "Y": {"effective_coordination_number": 4.92, "oxygen_bond_angstrom": 2.283, "share_of_its_oxygens_on_Si": 0.55, "share_of_its_oxygens_on_Hf": 0.73}}, "Si_O_Si_bridges": 40, "oxygens_on_one_Si": 16, "O_O_bonds": 0}, "structure_from_the_learned_potentials": {"cell_angstrom": [10.5, 10.5, 29.0], "elements": "O O Si Si Si O O O Si O O Si O O Si O Si O Si Si O O O O O Si O Si O O O O Si O Si Si O O Si O O O O Si O O O O O O Si O O Si O O O O O O Si O Si O Si Si O O O Si Si O O O O O O O Hf O O Hf O Hf O Hf Hf O Hf O Hf Hf O O Hf O O O Hf O O O O O O Hf O O Hf O O Hf O O Hf O Hf O Hf O Hf Hf Hf O Hf O Hf O O O Hf O O O O O O O O O Hf O O Hf O O Al Al O Y O O O O O O O O Al Al Al O Y Al", "tags": "11100011100110011011101000011110000000100010011110101111001111101011100022111121112122111221121122212221122111211111211112212211121212112211111211111111111111111111", "positions_angstrom": [[3.97, 9.313, 10.481], [1.187, 3.204, 9.86], [0.726, 4.582, 10.663], [5.177, 0.056, 6.947], [10.236, 8.836, 7.332], [8.065, 0.122, 8.646], [0.724, 1.816, 12.814], [5.046, 1.142, 10.769], [6.147, 2.218, 11.212], [1.141, 4.42, 7.726], [4.697, 5.555, 5.766], [2.211, 1.325, 12.465], [0.661, 1.355, 15.952], [2.021, 5.082, 5.361], [1.091, 3.98, 6.16], [2.647, 10.256, 12.735], [4.18, 8.953, 15.19], [6.965, 6.523, 6.909], [10.308, 8.985, 10.488], [4.621, 4.041, 9.302], [1.098, 5.918, 9.733], [5.476, 10.496, 8.51], [8.114, 6.662, 9.36], [4.266, 1.364, 6.547], [8.49, 2.088, 6.917], [3.159, 6.142, 5.892], [2.283, 10.496, 5.576], [7.96, 0.154, 10.238], [1.285, 4.617, 12.149], [2.474, 1.347, 10.841], [2.942, 7.672, 12.158], [9.384, 10.019, 6.537], [2.674, 8.983, 6.09], [4.204, 9.258, 6.667], [2.622, 1.268, 6.56], [8.585, 3.684, 6.573], [8.774, 4.814, 7.754], [2.877, 6.382, 7.479], [2.334, 2.08, 9.425], [6.706, 0.15, 6.34], [2.934, 7.616, 5.208], [1.292, 8.655, 6.921], [1.329, 9.241, 10.824], [8.154, 0.487, 7.068], [1.854, 2.555, 5.981], [9.286, 10.179, 11.043], [3.377, 5.051, 9.516], [4.697, 3.617, 19.165], [5.65, 3.622, 10.541], [9.471, 7.399, 7.14], [8.264, 5.625, 13.564], [7.084, 4.106, 5.982], [7.927, 6.104, 12.033], [9.524, 1.148, 15.764], [6.691, 9.708, 10.63], [4.635, 1.09, 19.755], [10.009, 3.853, 5.727], [5.543, 4.683, 8.13], [1.215, 10.308, 18.149], [3.482, 2.056, 13.348], [8.867, 6.269, 10.751], [9.841, 5.483, 13.959], [2.746, 9.114, 11.566], [2.164, 1.002, 8.119], [5.226, 10.201, 10.072], [2.068, 5.464, 8.542], [1.809, 3.757, 14.958], [3.759, 2.712, 8.931], [7.688, 1.722, 10.753], [8.352, 6.4, 7.772], [6.032, 5.204, 6.656], [10.206, 9.215, 8.913], [9.353, 3.323, 22.148], [1.847, 10.184, 21.529], [9.776, 1.623, 20.092], [4.516, 7.504, 14.49], [6.311, 1.951, 12.8], [3.87, 5.05, 13.205], [3.29, 8.584, 21.977], [2.363, 6.716, 17.711], [7.402, 6.954, 21.351], [8.007, 1.669, 18.59], [9.932, 8.667, 23.792], [5.857, 3.791, 20.821], [1.878, 1.589, 23.454], [3.059, 1.547, 21.791], [7.028, 3.658, 15.739], [4.989, 5.721, 20.917], [8.796, 5.36, 18.415], [4.107, 3.366, 21.943], [8.665, 1.404, 21.943], [0.662, 0.033, 19.937], [7.345, 8.445, 16.733], [6.789, 4.74, 22.688], [5.908, 10.34, 20.72], [9.151, 0.404, 14.396], [9.744, 7.017, 21.906], [7.191, 7.73, 23.719], [5.915, 6.604, 22.767], [4.882, 8.565, 16.591], [9.858, 10.159, 21.652], [1.483, 3.539, 21.654], [1.959, 8.635, 23.607], [6.981, 2.079, 20.889], [5.249, 6.232, 18.036], [0.604, 6.91, 23.367], [1.701, 6.799, 21.669], [1.434, 3.592, 17.93], [6.094, 7.083, 19.691], [7.696, 4.098, 13.77], [1.87, 5.014, 23.677], [4.681, 1.926, 17.861], [2.598, 9.094, 15.589], [6.669, 2.907, 17.639], [3.909, 3.808, 14.646], [6.104, 0.601, 17.464], [8.698, 5.227, 21.908], [2.899, 8.168, 20.073], [0.579, 3.352, 19.657], [3.618, 3.65, 16.764], [1.334, 7.002, 19.606], [3.002, 5.16, 21.968], [0.49, 3.372, 23.348], [7.516, 4.736, 20.068], [8.36, 8.527, 22.314], [9.874, 1.407, 23.635], [6.249, 6.812, 15.963], [10.241, 5.264, 20.023], [9.273, 3.343, 18.434], [7.358, 10.32, 22.311], [3.607, 5.063, 18.21], [9.894, 5.198, 23.688], [5.694, 8.953, 19.154], [5.375, 8.375, 21.53], [3.005, 1.233, 16.758], [0.039, 8.52, 19.624], [3.92, 6.75, 23.029], [4.286, 0.008, 22.215], [7.732, 10.43, 19.602], [1.912, 1.716, 20.079], [1.218, 7.318, 16.177], [5.434, 4.982, 15.455], [2.476, 5.15, 19.894], [0.666, 10.257, 23.241], [0.252, 9.007, 16.207], [8.836, 2.608, 15.477], [3.368, 6.665, 13.438], [0.992, 4.944, 13.831], [1.858, 6.415, 14.468], [9.034, 2.057, 13.101], [7.669, 5.337, 16.715], [4.879, 10.165, 14.428], [8.975, 0.564, 17.2], [9.603, 4.792, 10.689], [7.932, 7.12, 18.891], [7.472, 6.716, 14.452], [5.398, 2.406, 15.174], [10.253, 6.626, 17.468], [6.094, 9.4, 17.5], [5.057, 1.266, 13.865], [1.66, 10.394, 16.489], [9.83, 7.554, 11.046], [9.214, 8.747, 17.804], [1.878, 2.705, 16.476]]}, "structure_after_r2SCAN": {"cell_angstrom": [10.5, 10.5, 29.0], "elements": "O O Si Si Si O O O Si O O Si O O Si O Si O Si Si O O O O O Si O Si O O O O Si O Si Si O O Si O O O O Si O O O O O O Si O O Si O O O O O O Si O Si O Si Si O O O Si Si O O O O O O O Hf O O Hf O Hf O Hf Hf O Hf O Hf Hf O O Hf O O O Hf O O O O O O Hf O O Hf O O Hf O O Hf O Hf O Hf O Hf Hf Hf O Hf O Hf O O O Hf O O O O O O O O O Hf O O Hf O O Al Al O Y O O O O O O O O Al Al Al O Y Al", "tags": "11100011100110011011101000011110000000100010011110101111001111101011100022111121112122111221121122212221122111211111211112212211121212112211111211111111111111111111", "positions_angstrom": [[3.914, 9.334, 10.452], [1.155, 3.214, 9.842], [0.673, 4.589, 10.639], [5.177, 0.056, 6.947], [10.236, 8.836, 7.332], [8.065, 0.122, 8.646], [0.663, 1.81, 12.78], [5.006, 1.151, 10.74], [6.101, 2.218, 11.208], [1.141, 4.42, 7.726], [4.697, 5.555, 5.766], [2.156, 1.334, 12.45], [0.556, 1.407, 15.935], [2.021, 5.082, 5.361], [1.091, 3.98, 6.16], [2.602, 10.268, 12.722], [4.078, 8.985, 15.184], [6.965, 6.523, 6.909], [10.269, 8.99, 10.49], [4.606, 4.058, 9.302], [1.078, 5.922, 9.715], [5.476, 10.496, 8.51], [8.087, 6.683, 9.345], [4.266, 1.364, 6.547], [8.49, 2.088, 6.917], [3.159, 6.142, 5.892], [2.283, 10.496, 5.576], [7.919, 0.152, 10.234], [1.205, 4.631, 12.134], [2.444, 1.363, 10.831], [2.896, 7.683, 12.129], [9.384, 10.019, 6.537], [2.674, 8.983, 6.09], [4.204, 9.258, 6.667], [2.622, 1.268, 6.56], [8.585, 3.684, 6.573], [8.774, 4.814, 7.754], [2.877, 6.382, 7.479], [2.313, 2.095, 9.418], [6.706, 0.15, 6.34], [2.934, 7.616, 5.208], [1.292, 8.655, 6.921], [1.28, 9.269, 10.832], [8.154, 0.487, 7.068], [1.854, 2.555, 5.981], [9.241, 10.172, 11.035], [3.369, 5.073, 9.525], [4.59, 3.672, 19.129], [5.624, 3.632, 10.541], [9.471, 7.399, 7.14], [8.173, 5.652, 13.542], [7.084, 4.106, 5.982], [7.864, 6.126, 12.004], [9.423, 1.197, 15.754], [6.651, 9.707, 10.627], [4.542, 1.144, 19.739], [10.009, 3.853, 5.727], [5.543, 4.683, 8.13], [1.1, 10.36, 18.116], [3.413, 2.075, 13.328], [8.827, 6.284, 10.741], [9.752, 5.513, 13.94], [2.703, 9.13, 11.55], [2.164, 1.002, 8.119], [5.191, 10.202, 10.066], [2.068, 5.464, 8.542], [1.709, 3.791, 14.929], [3.731, 2.74, 8.918], [7.64, 1.716, 10.749], [8.352, 6.4, 7.772], [6.032, 5.204, 6.656], [10.206, 9.215, 8.913], [9.257, 3.364, 22.11], [1.751, 10.224, 21.492], [9.674, 1.67, 20.057], [4.406, 7.536, 14.482], [6.248, 1.944, 12.791], [3.774, 5.072, 13.182], [3.194, 8.625, 21.94], [2.244, 6.748, 17.65], [7.302, 7.003, 21.313], [7.9, 1.717, 18.57], [9.836, 8.708, 23.755], [5.762, 3.833, 20.786], [1.782, 1.63, 23.417], [2.963, 1.588, 21.754], [6.933, 3.7, 15.722], [4.898, 5.765, 20.889], [8.699, 5.414, 18.379], [4.011, 3.406, 21.906], [8.568, 1.445, 21.906], [0.561, 0.079, 19.906], [7.246, 8.492, 16.703], [6.692, 4.781, 22.651], [5.812, 10.376, 20.685], [9.049, 0.46, 14.38], [9.648, 7.058, 21.869], [7.094, 7.771, 23.682], [5.819, 6.645, 22.73], [4.783, 8.607, 16.58], [9.762, 10.2, 21.615], [1.386, 3.58, 21.617], [1.863, 8.676, 23.57], [6.895, 2.122, 20.823], [5.147, 6.274, 18.008], [0.508, 6.951, 23.33], [1.605, 6.84, 21.632], [1.328, 3.632, 17.904], [5.991, 7.129, 19.664], [7.612, 4.124, 13.736], [1.774, 5.055, 23.64], [4.575, 1.978, 17.849], [2.499, 9.135, 15.576], [6.561, 2.952, 17.607], [3.819, 3.836, 14.621], [5.989, 0.649, 17.453], [8.601, 5.268, 21.871], [2.81, 8.22, 20.031], [0.465, 3.388, 19.629], [3.514, 3.705, 16.726], [1.251, 7.044, 19.571], [2.905, 5.201, 21.931], [0.394, 3.413, 23.311], [7.41, 4.783, 20.025], [8.264, 8.568, 22.277], [9.778, 1.448, 23.598], [6.15, 6.851, 15.941], [10.152, 5.317, 19.977], [9.162, 3.39, 18.402], [7.261, 10.361, 22.274], [3.502, 5.113, 18.168], [9.798, 5.239, 23.651], [5.619, 9.002, 19.121], [5.278, 8.416, 21.493], [2.899, 1.283, 16.73], [-0.048, 8.554, 19.598], [3.824, 6.791, 22.992], [4.189, 0.049, 22.178], [7.668, 10.456, 19.573], [1.802, 1.765, 20.049], [1.083, 7.369, 16.132], [5.341, 5.023, 15.42], [2.394, 5.204, 19.855], [0.57, 10.298, 23.204], [0.146, 9.066, 16.174], [8.739, 2.656, 15.474], [3.275, 6.684, 13.426], [0.904, 4.973, 13.808], [1.757, 6.452, 14.438], [8.973, 2.09, 13.087], [7.563, 5.377, 16.687], [4.787, 10.193, 14.427], [8.862, 0.61, 17.175], [9.552, 4.806, 10.649], [7.828, 7.166, 18.854], [7.373, 6.743, 14.422], [5.316, 2.442, 15.15], [10.129, 6.673, 17.41], [6.0, 9.451, 17.468], [4.983, 1.29, 13.862], [1.557, 10.439, 16.464], [9.805, 7.552, 11.042], [9.107, 8.794, 17.792], [1.78, 2.749, 16.452]]}, "run_times": ["melt and quench of 2 cells with the learned potential PET-MAD, 64 runs (164 atoms): 2,008 to 5,995 s each on 4 vCPUs (AMD EPYC, Intel Xeon).", "r²SCAN relaxation, 128 runs (164 atoms): 88 to 833 s each on 16 vCPUs (AMD EPYC, Intel Xeon).", "HSE06 single point, 4 runs (164 atoms): 411 to 614 s each on 16 vCPUs (AMD EPYC)."]}